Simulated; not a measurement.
{"formula": "CeAuAl", "space_group": "Pnma", "property": "a calculation that gave no result", "of": {"calculation": "magnetocrystalline anisotropy", "settings": {"functional": "r2SCAN", "self-consistent": false}}, "method": {"name": "magnetocrystalline anisotropy, for the crystal as relaxed in r²SCAN", "program": "dft"}, "notes": ["The remaining notes are on the crystal's structure and ground state.", "r²SCAN leaves the 4f electron of trivalent Ce at the Fermi level, which can make an insulator a metal. A partly filled 4f shell has several states in r²SCAN, and a calculation can end in one that is up to 0.1 eV per atom above the lowest.", "r²SCAN can give a metal moments that are too large, or that the real one lacks, and can choose the wrong order."], "caution": "The crystal's structure or ground state is in some doubt; see the notes after the results.", "structure": {"cell": {"a": 7.574, "b": 4.596, "c": 7.733}, "sites": [["Ce", "4c", 0.0099, 0.25, 0.1954], ["Au", "4c", 0.2978, 0.25, 0.9084], ["Al", "4c", 0.172, 0.25, 0.5815]], "relaxed_in": "r²SCAN", "starting_structure": "a calculated one from the Materials Project"}, "ground_state": {"method": "r²SCAN", "program": "dft", "energy_above_hull_meV_per_atom": 0, "magnetic_order": "ferromagnetic", "kind_of_order_is_decided_in_this_method": false}, "notes_on_the_results": {"notes": ["The anisotropy is not settled, since the spins' response to spin–orbit coupling could not be solved.", "The remaining notes are on the crystal's structure and ground state.", "Learned potentials relaxed some other structures of this formula and put them higher, and DFT didn't calculate them, so one may still be lower.", "The magnetic order is undecided, since the lowest states are too close to rank with confidence."]}, "run_times": {"this_calculation": ["r²SCAN single point with force-theorem magnetic anisotropy, stopped by an error (12 atoms, 180 k-points, spin-polarised): 1.8 min on 16 vCPUs (AMD EPYC)."]}}